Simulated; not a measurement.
{"fragment": "SiH3SiH2", "formula": "Si2H5", "covered_by": "Mo*, 24 in the cell, or 17.7 a nm²", "face": "Mo₃Si(110)", "about": "Part of a network of reactions for the thermal atomic layer deposition of Mo3Si on itself. The slab was cut from the crystal at rev-vdW-DF2's lattice (a = 4.891 Å), and is 6.7 Å thick, with its lowest 44% of atoms held and Si outermost. In rev-vdW-DF2 it had the lowest surface energy of 15 endings of 5 low-index faces that aren't polar, each in its smallest cell, at chemical potentials midway between those of the film's equilibria with its two neighbouring solids. In rev-vdW-DF2's tests of this slab with Cl, CO and an adatom, a finer k-mesh than the energies' moved an energy of adsorption by up to 0.008 eV (0.5%), a wider cell (where the site was the same) by 0.005 eV (0.3%), and more held layers by 0.05 eV (3.1%), where the percentages are of those energies' mean size.", "method": "Plane-wave PAW DFT in our DFT code. rev-vdW-DF2 made the structures and vibrations, from starts that learned potentials proposed, and r²SCAN+rVV10, optB88-vdW and RPBE are single points on those structures. optB88-vdW is close kin to rev-vdW-DF2, so their agreement shows little. RPBE has no dispersion, so it binds large fragments too weakly, to the slab and to each other. A star marks what is adsorbed. Energies are electronic, with no zero-point energy unless they say so. PET-MAD ran with D3 dispersion. The slab is Mo48Si24, with its lowest 32 atoms held, in a cell of 1.35 nm² by 27.5 Å, with a dipole correction. Its k-mesh is 2×2 shifted for structures and 3×3 shifted for energies, which are extrapolated from a Gaussian smearing of 0.2 eV. Each energy had a search for lower electronic states. rev-vdW-DF2's also tested for a magnet, and the other methods have spin only where it found one. In a bond or a structure the slab's atoms are marked (s) and the layer's (l), and z is from the slab's highest atom under the layer alone. Atoms count as bonded within 1.22 times the sum of their covalent radii plus 0.1 Å, and hollows of different stacking aren't told apart. The layer serves as the surface. Its atoms stay near their places in the lowest arrangement found in which all touch the slab, and none of the slab's moves by over about 1.8 Å. Each energy is taken against that layer alone. Whatever the equation names is added to the whole layer. Whether such a layer would form, or last at a process's temperature, isn't tested here.", "the_layer_alone_in_rev-vdW-DF2": {"copies_by_their_bonds": {"Mo to 3 Mo and 3 Si": 8, "Mo to 2 Mo and 2 Si": 8, "Mo to 1 Si": 8}, "contacts_of_bonding_length_between_copies": {"Mo–Mo": 80}}, "known_errors": ["Against 9 binding energies of H, O and small molecules on Ru, Rh and Ir, derived from measurements, the mean absolute error was 0.33 eV (29% of the mean size) in rev-vdW-DF2, 0.49 (43%) in r²SCAN+rVV10, 0.33 (29%) in optB88-vdW and 0.29 (25%) in RPBE. In rev-vdW-DF2, all of them were too strong. RPBE's error is mostly that of NH₃ and two alkanes, which it binds too weakly or not at all. In rev-vdW-DF2, 7 differences between them of over 0.2 eV (0.61 on average) were 25% off, and 100% had the right sign. So rev-vdW-DF2 missed our pass mark (0.2 eV and 25%, with differences under 50% off and 85% right in sign). Trends between faces are barely tested. No measured case had a halogen, a precursor or a large ligand, or was on Mo or a compound.", "That check is of clean faces. Among spectators only two values were checked, water's binding among O on Ru and CO's barrier to burning among O on Rh (with 0.44 of a layer, against the measured 0.5), and the mean absolute error was 0.18 eV (20% of the mean size) in rev-vdW-DF2, 0.33 (37%) in r²SCAN+rVV10, 0.18 (21%) in optB88-vdW and 0.27 (30%) in RPBE. These are too few for a pass.", "A lower arrangement may exist. A fragment that is no step's reactant has seldom had such a start.", "Of 161 random states and tops on covered faces, a search twice as long from another seed found one lower by over 0.1 eV for 29 (18%), by 1.12 eV at most, and only a higher one for 25. It found one for 1 of the 2 that had none.", "In 14 random cases with no spin in the narrower cells, VASP's r²SCAN+rVV10 gave the saddles' heights over their two ends within 0.008 eV of this program's on average (1.0% of their mean size), and 0.04 eV at worst."], "search": "The learned potential PET-MAD relaxed 40 starts. Another learned potential relaxed the lowest again, with more starts. DFT relaxed 4 of the proposed structures.", "outcome": "No minimum was found in which it and the layer both stay whole. In rev-vdW-DF2 the lowest of the starts that broke gave SiH* + 4 H* + Si*.", "run_times": ["a search for a fragment's layers with the learned potential PET-MAD (100 atoms): 3,486 s on 16 vCPUs (AMD EPYC).", "anneals by molecular dynamics, and relaxations with a learned potential, and not DFT (96 atoms): 92 s on one shared H100.", "relaxations with a learned potential, and not DFT, 2 runs (96 to 103 atoms): 1 to 17 s each on one shared H100.", "rev-vdW-DF2 relaxation of a slab in our DFT code, 8 runs (96 to 103 atoms): 214 to 1,078 s each on 16 vCPUs (AMD EPYC, Intel Xeon).", "rev-vdW-DF2 single point on a slab in our DFT code, with a search for lower electronic states, 3 runs (96 atoms): 47 to 643 s each on 16 vCPUs (AMD EPYC, Intel Xeon).", "a search for a fragment's poses with the learned potential PET-MAD (103 atoms): 423 s on 16 vCPUs (Intel Xeon).", "r²SCAN+rVV10 single point on a slab in our DFT code, with a search for lower electronic states (96 atoms): 383 s on 16 vCPUs (Intel Xeon).", "optB88-vdW single point on a slab in our DFT code, with a search for lower electronic states (96 atoms): 114 s on 16 vCPUs (Intel Xeon).", "RPBE single point on a slab in our DFT code, with a search for lower electronic states (96 atoms): 61 s on 16 vCPUs (AMD EPYC)."]}